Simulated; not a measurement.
{"material": "I4/mcm Zr₂Ni(110) on Fm-3m Pb(111)", "family": "joints between two conductors", "design": {"substrate": "Pb", "film": "Zr2Ni", "fit": 1}, "method": "One abrupt interface between two stoichiometric slabs in vacuum, at 0 K, with the film strained to the substrate. Each crystal was relaxed beforehand in r²SCAN+rVV10 in VASP. The learned potential PET-MAD ranked its faces and endings, and with D3 chose the arrangement, and but for a ferromagnet set the film's thinning and inner displacements and each slab's far face, which DFT holds as they are. r²SCAN+rVV10 in our DFT code (PAW, 480 eV, dipole correction) relaxed up to 6 Å on each side of the interface, and the same atoms of each slab alone, for up to three pairs of endings. The values are those of the pair with the highest work of separation less what its two cuts cost in the potential.", "check_against_measurements": {"summary": "The works were compared with published values for 30 pairs. The 6 pairs of solid elements, whose values rest on estimated surface energies, were 0.27 J/m² off (root mean square), but the 24 of a metal on a carbide, nitride or boride, mostly measured as liquid drops and then raised by 28% (the median by which the solid metals' calculated surface energies exceed their liquids' measured surface tensions), were 1.3 J/m² too high on average, and their differences hardly beat predicting none (1.15 against 1.26 J/m²). The work functions of 41 faces, nearly all of elements, were 0.31 eV off, and 0.11 eV too low on average. Works between other compounds, and the distance, are unchecked. About a fifth of the library was added after this comparison: most of its magnets, ordered alloys and semimetals, every crystal of over 24 atoms, and those with Pr, Nd or a noble gas.", "properties": {"work of separation": {"bar": "missed, with an error in a change of 1.18 J/m², against a bar of 0.45 and 1.44 for predicting no change", "least_change_taken_as_resolved": "1.45 J/m²"}, "contact potential": {"bar": "missed, with an error in a change of 0.41 eV, against a bar of 0.30 and 0.82 for predicting no change", "least_change_taken_as_resolved": "0.45 eV"}}}, "known_limit": "Where a line on other endings gives only their values, their warnings weren't printed. Such an ending may have a field, charge in its bands, next to no gap or rearranged atoms, as about half of those in a test of junctions did.", "warnings": ["Nothing tests whether the two crystals would react, or whether this interface could be grown. Other faces, endings or oxygen contents can give very different values."], "caution": "Some of these results are doubtful; see the notes after them.", "substrate": {"formula": "Pb", "space_group": "Fm-3m", "lattice_lengths_A": [4.963, 4.963, 4.963], "face": "(111)", "cells_in_the_ending": 1, "outer_planes_before_relaxing": "Pb, Pb at 2.9 Å", "bare_work_function_eV": 3.67}, "film": {"formula": "Zr2Ni", "space_group": "I4/mcm", "lattice_lengths_A": [6.451, 6.451, 5.235], "face": "(110)", "cells_in_the_ending": 1, "outer_planes_before_relaxing": "Zr₂, Zr at 1.5 Å, Ni₂ at 2.3 Å", "bare_work_function_eV": 3.5}, "fit": "4 cells of Zr₂Ni(110) on 9 of Pb(111), with [1-11] along [10-1], in 96.0 Å² and 117 atoms; the film is strained by +0.5% and −0.1% in the plane and −0.1% along its normal", "values": {"work_of_separation_J_per_m2": 2.39, "shortest_distance_across_A": 2.93, "contact_potential_eV": -0.17}, "standard_errors": {"work_of_separation_J_per_m2": 0.06, "contact_potential_eV": 0.06, "shortest_distance_across_A": 0.15}, "definitions": {"work_of_separation_J_per_m2": "The energy to part the interface into two relaxed slabs, with the film still strained.", "shortest_distance_across_A": "The shortest distance between an atom of the substrate and one of the film.", "contact_potential_eV": "The film's work function less the substrate's, on the bare faces that join.", "standard_errors": "Rough allowances for tied endings, a field in a slab or charge in r²SCAN's bands. They aren't statistical, and leave out the method's own error."}, "search": ["the learned potential PET-MAD, with D3's dispersion, relaxed 32 placings of 2 pairs of endings, and has a work of separation of 2.31 J/m² for this one", "Zr₂Ni ends, before relaxing and in one cell of its face, in Zr₂, Zr at 1.5 Å, Ni₂ at 2.3 Å"], "other_endings": ["in the same DFT with Zr₂Ni ending in Zr, Ni₂ at 0.8 Å, Zr at 1.6 Å, which ranks 0.11 J/m² behind: contact potential −0.06 eV and work of separation 2.27 J/m²", "another pair of endings ties with the first, in this ranking or in the potential's alone, so its values could have come first"], "bonding": "shortest distance across 2.93 Å (Zr–Pb, the film's atom first); contacts within 1.17 times their covalent radii and 0.7 Å of both atoms' shortest: Zr–Pb 37.5 per nm² at 2.93–3.59 Å", "structure": {"cell_A": [[10.527, 0.0, 0.0], [-5.264, 9.117, 0.0], [0.0, 0.0, 40.32]], "symbols": "Pb Pb Pb Pb Pb Pb Pb Pb Pb Pb Pb Pb Pb Pb Pb Pb Pb Pb Pb Pb Pb Pb Pb Pb Pb Pb Pb Pb Pb Pb Pb Pb Pb Pb Pb Pb Pb Pb Pb Pb Pb Pb Pb Pb Pb Zr Ni Ni Zr Zr Zr Zr Ni Ni Zr Zr Zr Zr Ni Ni Zr Zr Zr Zr Ni Ni Zr Zr Zr Zr Ni Ni Zr Zr Zr Zr Ni Ni Zr Zr Zr Zr Ni Ni Zr Zr Zr Zr Ni Ni Zr Zr Zr Zr Ni Ni Zr Zr Zr Zr Ni Ni Zr Zr Zr Zr Ni Ni Zr Zr Zr Zr Ni Ni Zr Zr Zr", "substrate_atoms": 45, "positions_from_the_learned_potential_A": [[0.01, 2.03, 7.22], [0.0, 0.0, 9.98], [1.75, 1.01, 12.9], [-0.0, 2.02, 17.22], [5.25, 8.44, 19.47], [-1.74, 5.07, 7.22], [-1.75, 3.04, 9.98], [0.0, 4.05, 12.9], [-1.63, 4.85, 15.74], [8.21, 3.27, 19.51], [-3.5, 8.11, 7.22], [-3.51, 6.08, 9.98], [-1.75, 7.09, 12.9], [-3.61, 8.29, 15.76], [6.99, 5.99, 18.14], [3.52, 2.03, 7.22], [3.51, 0.0, 9.98], [5.26, 1.01, 12.9], [3.29, 2.0, 15.72], [-1.64, 8.94, 18.69], [1.77, 5.07, 7.22], [1.76, 3.04, 9.98], [3.51, 4.05, 12.9], [1.63, 4.87, 15.72], [2.23, 3.24, 19.52], [0.01, 8.11, 7.22], [0.0, 6.08, 9.98], [1.75, 7.09, 12.9], [-0.01, 8.09, 15.75], [-0.03, 6.16, 18.68], [7.03, 2.03, 7.22], [7.02, 0.0, 9.98], [8.77, 1.01, 12.9], [7.2, 1.99, 15.72], [1.56, 8.93, 18.65], [5.28, 5.07, 7.22], [5.26, 3.04, 9.98], [7.02, 4.05, 12.9], [5.26, 5.07, 15.56], [5.23, 3.0, 18.12], [3.52, 8.11, 7.22], [3.51, 6.08, 9.98], [5.26, 7.09, 12.9], [3.58, 8.28, 15.76], [3.5, 5.98, 18.14], [3.99, 1.2, 33.1], [5.3, 3.49, 32.46], [6.62, 1.21, 32.46], [2.67, 3.48, 31.63], [5.28, 1.95, 30.21], [2.7, 0.46, 30.21], [2.68, 3.48, 28.68], [6.63, 1.2, 27.89], [5.31, 3.48, 27.89], [3.99, 1.2, 27.1], [3.99, 4.24, 25.59], [1.41, 2.75, 25.63], [4.04, 1.16, 24.08], [5.26, 3.46, 23.19], [6.55, 1.17, 23.25], [2.7, 3.5, 22.55], [5.19, 1.89, 20.97], [2.53, 0.5, 21.32], [9.26, 1.2, 33.1], [0.04, 3.49, 32.46], [1.36, 1.21, 32.46], [7.94, 3.48, 31.63], [0.02, 1.95, 30.21], [7.96, 0.46, 30.21], [7.94, 3.48, 28.68], [1.36, 1.2, 27.89], [0.05, 3.48, 27.89], [9.26, 1.2, 27.1], [-1.32, 4.25, 25.61], [6.62, 2.73, 25.6], [9.22, 1.18, 24.15], [0.02, 3.45, 23.41], [1.31, 1.2, 23.41], [7.83, 3.45, 22.55], [-0.09, 1.9, 21.19], [7.98, 0.48, 21.27], [1.36, 5.76, 33.1], [2.67, 8.04, 32.46], [3.99, 5.76, 32.46], [0.04, 8.04, 31.63], [2.65, 6.51, 30.21], [0.07, 5.01, 30.21], [0.05, 8.04, 28.68], [3.99, 5.76, 27.89], [2.68, 8.04, 27.89], [1.36, 5.76, 27.1], [1.35, 8.79, 25.59], [-1.24, 7.3, 25.57], [1.34, 5.83, 24.07], [2.61, 8.0, 23.26], [3.95, 5.74, 23.19], [-0.04, 8.0, 22.1], [2.54, 6.47, 20.98], [0.0, 4.87, 21.32], [6.63, 5.76, 33.1], [-2.59, 8.04, 32.46], [-1.27, 5.76, 32.46], [5.3, 8.04, 31.63], [-2.61, 6.51, 30.21], [5.33, 5.01, 30.21], [5.31, 8.04, 28.68], [-1.27, 5.76, 27.89], [-2.58, 8.04, 27.89], [6.63, 5.76, 27.1], [-3.93, 8.76, 25.61], [4.0, 7.27, 25.6], [6.56, 5.73, 24.04], [-2.61, 7.99, 23.29], [-1.33, 5.78, 23.29], [5.22, 7.97, 22.53], [-2.66, 6.49, 21.01], [5.29, 4.99, 20.86]], "relaxed_positions_A": [[0.01, 2.03, 7.22], [0.0, 0.0, 9.98], [1.75, 1.01, 12.9], [0.04, 2.0, 17.34], [5.22, 8.34, 19.63], [-1.74, 5.07, 7.22], [-1.75, 3.04, 9.98], [0.0, 4.05, 12.9], [-1.61, 4.83, 15.74], [8.14, 3.32, 19.61], [-3.5, 8.11, 7.22], [-3.51, 6.08, 9.98], [-1.75, 7.09, 12.9], [-3.56, 8.31, 15.68], [6.96, 6.03, 18.11], [3.52, 2.03, 7.22], [3.51, 0.0, 9.98], [5.26, 1.01, 12.9], [3.33, 1.94, 15.65], [-1.65, 8.96, 18.67], [1.77, 5.07, 7.22], [1.76, 3.04, 9.98], [3.51, 4.05, 12.9], [1.61, 4.72, 15.69], [2.34, 3.31, 19.61], [0.01, 8.11, 7.22], [0.0, 6.08, 9.98], [1.75, 7.09, 12.9], [0.01, 8.07, 15.81], [-0.05, 6.2, 18.65], [7.03, 2.03, 7.22], [7.02, 0.0, 9.98], [8.77, 1.01, 12.9], [7.27, 2.03, 15.74], [1.55, 8.98, 18.64], [5.28, 5.07, 7.22], [5.26, 3.04, 9.98], [7.02, 4.05, 12.9], [5.26, 5.06, 15.55], [5.25, 3.06, 18.1], [3.52, 8.11, 7.22], [3.51, 6.08, 9.98], [5.26, 7.09, 12.9], [3.72, 8.4, 15.73], [3.46, 6.07, 18.02], [3.97, 1.22, 33.08], [5.28, 3.5, 32.45], [6.6, 1.22, 32.45], [2.65, 3.49, 31.61], [5.26, 1.96, 30.19], [2.68, 0.47, 30.2], [2.66, 3.5, 28.66], [6.61, 1.21, 27.87], [5.29, 3.49, 27.87], [3.97, 1.22, 27.09], [3.96, 4.25, 25.58], [1.42, 2.77, 25.63], [4.02, 1.18, 24.05], [5.26, 3.49, 23.18], [6.54, 1.19, 23.28], [2.68, 3.51, 22.57], [5.19, 1.9, 20.97], [2.5, 0.49, 21.31], [9.24, 1.22, 33.08], [0.02, 3.5, 32.45], [1.34, 1.22, 32.45], [7.92, 3.49, 31.61], [0.0, 1.96, 30.19], [7.94, 0.47, 30.2], [7.92, 3.5, 28.66], [1.34, 1.21, 27.87], [0.03, 3.49, 27.87], [9.24, 1.22, 27.09], [-1.33, 4.26, 25.6], [6.61, 2.74, 25.59], [9.21, 1.21, 24.18], [0.03, 3.49, 23.44], [1.32, 1.22, 23.44], [7.86, 3.47, 22.58], [-0.07, 1.95, 21.22], [7.98, 0.49, 21.28], [1.34, 5.78, 33.08], [2.65, 8.06, 32.45], [3.97, 5.78, 32.45], [0.02, 8.05, 31.61], [2.63, 6.52, 30.19], [0.05, 5.03, 30.2], [0.02, 8.05, 28.66], [3.97, 5.77, 27.87], [2.66, 8.05, 27.87], [1.34, 5.77, 27.09], [1.33, 8.82, 25.58], [-1.25, 7.31, 25.56], [1.34, 5.84, 24.04], [2.6, 8.02, 23.29], [3.95, 5.76, 23.19], [-0.05, 8.01, 22.08], [2.54, 6.51, 20.95], [0.01, 4.88, 21.29], [6.61, 5.78, 33.08], [-2.61, 8.06, 32.45], [-1.29, 5.78, 32.45], [5.28, 8.05, 31.61], [-2.63, 6.52, 30.19], [5.31, 5.03, 30.2], [5.29, 8.05, 28.66], [-1.29, 5.77, 27.87], [-2.61, 8.05, 27.87], [6.61, 5.77, 27.09], [-3.94, 8.78, 25.61], [3.99, 7.3, 25.6], [6.53, 5.73, 24.03], [-2.6, 8.01, 23.32], [-1.33, 5.8, 23.31], [5.22, 8.01, 22.6], [-2.66, 6.51, 21.03], [5.25, 5.01, 20.85]], "largest_force_eV_per_A": 0.021}, "notes_on_the_results": {"warnings": ["The interface has rearranged, moving an atom of Pb in Pb by 1.6 Å. The work includes that, and another search could end elsewhere."]}, "run_times": ["structure search with the learned potential PET-MAD and D3 (117 atoms): 127 s on 16 vCPUs (AMD EPYC).", "r²SCAN+rVV10 relaxation of a slab in our DFT code, 5 runs (45 to 117 atoms): 30 to 521 s each on 16 vCPUs (AMD EPYC, Intel Xeon).", "r²SCAN+rVV10 single point of a slab in our DFT code, 2 runs (117 atoms): 138 to 551 s each on 60 vCPUs (AMD EPYC, Intel Xeon).", "r²SCAN+rVV10 single point of a slab in our DFT code, 3 runs (45 to 72 atoms): 37 to 47 s each on 16 vCPUs (AMD EPYC)."]}